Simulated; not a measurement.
{"material": "amorphous SiO₂/largely crystalline HfO₂ with an oxide layer of 75% Li and 25% Ta", "family": "dipole layers between amorphous silica and largely crystalline hafnia", "design": {"dopant": "Ta", "codopant": "Li", "share": 75}, "added_cations_1e14_per_cm2": {"Li": 5.44, "Ta": 1.81}, "method": "Learned potentials made this structure. NEP89 quenched the two films, and PET-MAD relaxed them, and then, with every mass set to 25 u, melted the middle of the stack at 5000 K, held it at 3200 K for 4.5 ps, cooled it to 1400 K in 9 ps and then to 100 K, and relaxed it. r²SCAN at 500 eV (PAW, Γ point, dipole correction) then relaxed it for up to 12 steps, towards 0.12 eV/Å. Atoms tagged 0 stayed where the potentials put them, and those tagged 2 moved as one body. The undoped stacks' and crystalline oxides' values were calculated beforehand in the DFT code, with the same PAW files. A threshold shift is the vacuum step of a blank, which is the same stack with a layer of HfO₂, less this stack's.", "check_against_measurements": "This method missed its check: for six elements, differences between mean shifts were 0.32 V off, where 0.25 was allowed and predicting no change gives 0.44. That supports a large change's direction, and not its size. The other quantities are unchecked. No measured shift was compared for Li.", "limits": "There is no silicon channel, gate metal or fixed charge, and the layer was put at the interface by hand. The potentials have no explicit long-range electrostatics. PET-MAD's energies favour large dipoles more than r²SCAN's do, so it probably exaggerates differences between layers. The slab's free faces can set its gap. The melt's height is fixed by an assumed volume for each oxide, which the added thickness mostly repeats.", "note": "This is one small glass. Its step scatters from glass to glass by 0.6 to 1.2 V, depending on the layer, so only the mean of many is a prediction. A state's shares are as the DFT code divides it among the atoms, and another division would give other shares.", "zero_of_the_shifts": "The blank only adds HfO₂ to HfO₂, which should shift nothing, yet its vacuum step lies 0.26 ± 0.05 V from that of the stack with no layer, for an unknown cause. So the zero of these shifts is unsure by about that much, and those from the blank were mostly more negative than the measured ones.", "threshold_shift_of_all_cells_V": {"mean": -0.899, "standard_error": 0.077, "cells": 127, "mean_from_the_stack_with_no_layer": -0.644}, "r2SCAN": {"vacuum_step_hafnia_less_silica_eV": 0.334, "slab_gap_eV": 3.525, "highest_filled_state_shares": {"O": 0.95, "Si": 0.0, "Hf": 0.05, "Li": 0.0, "Ta": 0.0}, "lowest_empty_state_shares": {"O": 0.63, "Si": 0.33, "Hf": 0.01, "Li": 0.03, "Ta": 0.0}, "threshold_shift_V": -1.858, "largest_force_left_eV_per_angstrom": 0.092, "dopants": {"Li": {"effective_coordination_number": 2.94, "oxygen_bond_angstrom": 1.946, "share_of_its_oxygens_on_Si": 0.71, "share_of_its_oxygens_on_Hf": 0.5}, "Ta": {"effective_coordination_number": 4.72, "oxygen_bond_angstrom": 1.939, "share_of_its_oxygens_on_Si": 0.18, "share_of_its_oxygens_on_Hf": 0.91}}, "Si_O_Si_bridges": 40, "oxygens_on_one_Si": 15, "O_O_bonds": 0}, "structure_from_the_learned_potentials": {"cell_angstrom": [10.5, 10.5, 28.0], "elements": "O Si Si O O O Si O O O O Si O Si Si O Si Si O O O Si Si O O O O O O O O O Si O O O Si Si O O O Si O O O O Si O Si O Si O O O O Si O O Si Si O O Si Si O O Si O Si O O O Hf O O Hf O O Hf O O O Hf Hf Hf O O Hf O O Hf O O Hf O O O Hf O O O O O O Hf Hf O O O O O O O O O O O Hf Hf O O O O O O Hf Hf O O Hf O O Hf Hf Hf O O O O Hf O Hf Hf Hf Li Li O O O Ta Li O Li O O O Ta Li Li O", "tags": "1101111001111010111110111011011110010100000000110000011001111100100100001221221122211221221112221111111221112112122212211121221222112222211112211111111111111111", "positions_angstrom": [[10.415, 4.46, 9.985], [2.293, 8.505, 9.298], [0.545, 3.571, 8.816], [0.514, 2.971, 12.188], [8.921, 4.844, 11.906], [4.295, 10.064, 15.32], [3.893, 0.472, 13.973], [4.433, 6.752, 5.229], [5.133, 9.379, 5.725], [8.054, 0.763, 13.467], [4.839, 5.468, 9.452], [7.803, 5.37, 10.847], [4.961, 7.632, 14.817], [8.955, 9.348, 6.865], [5.514, 8.962, 15.621], [5.259, 4.156, 5.285], [1.88, 10.148, 11.928], [8.391, 10.118, 14.559], [1.282, 0.612, 8.894], [5.688, 10.274, 10.621], [6.492, 5.816, 11.685], [8.358, 6.497, 8.119], [2.413, 1.489, 9.733], [3.229, 9.846, 12.905], [1.111, 5.304, 12.372], [4.256, 7.725, 7.666], [8.528, 6.468, 9.784], [0.502, 10.357, 12.606], [6.817, 6.023, 8.043], [5.995, 8.321, 17.001], [9.439, 8.964, 14.41], [6.825, 9.614, 14.877], [4.803, 0.082, 9.351], [9.848, 2.943, 7.841], [9.446, 10.3, 8.079], [3.929, 1.484, 9.284], [4.066, 5.213, 5.663], [10.463, 4.394, 11.621], [5.896, 3.523, 7.695], [5.955, 1.586, 5.77], [10.474, 4.151, 5.552], [6.244, 3.152, 6.149], [1.408, 8.662, 7.902], [2.59, 8.597, 5.662], [10.284, 9.016, 5.94], [8.441, 7.936, 7.439], [4.964, 5.617, 12.354], [5.323, 1.114, 13.543], [6.064, 0.06, 6.383], [7.864, 3.404, 5.963], [1.165, 8.214, 6.369], [2.559, 4.74, 5.215], [1.379, 4.453, 7.718], [9.557, 1.3, 10.376], [2.896, 1.759, 14.034], [1.242, 4.994, 6.167], [0.971, 6.608, 6.198], [2.641, 6.898, 9.358], [5.592, 6.157, 15.252], [10.193, 0.633, 9.166], [3.61, 9.445, 9.365], [7.189, 4.198, 9.865], [9.262, 3.897, 6.627], [3.867, 6.323, 8.456], [1.8, 2.939, 9.588], [5.434, 0.229, 7.883], [4.122, 8.143, 6.068], [1.627, 8.974, 10.739], [6.134, 4.733, 8.756], [9.126, 5.378, 7.269], [7.634, 10.082, 6.226], [3.843, 5.244, 7.262], [2.439, 3.35, 12.864], [5.416, 7.692, 20.968], [5.415, 10.415, 20.775], [6.549, 1.642, 15.102], [8.916, 7.692, 20.967], [7.168, 5.206, 22.729], [0.999, 5.964, 14.37], [8.867, 2.811, 17.235], [8.918, 10.415, 20.775], [0.165, 2.765, 22.779], [8.916, 3.913, 22.356], [8.816, 4.081, 18.835], [8.79, 4.388, 15.646], [3.665, 5.206, 22.73], [8.914, 2.441, 20.967], [3.361, 3.859, 16.311], [3.665, 8.014, 22.782], [7.165, 2.764, 22.785], [7.871, 7.4, 17.411], [7.328, 3.355, 14.833], [7.226, 1.441, 19.212], [8.917, 9.162, 22.358], [0.166, 8.014, 22.781], [0.167, 10.457, 22.732], [7.048, 6.503, 19.039], [0.165, 1.76, 16.475], [2.501, 4.461, 14.56], [2.093, 4.84, 17.649], [6.679, 3.853, 18.578], [3.697, 6.585, 19.105], [9.625, 8.157, 16.787], [0.165, 5.207, 22.73], [1.916, 3.912, 22.356], [5.335, 5.482, 18.63], [4.144, 3.814, 18.44], [5.331, 5.273, 13.942], [7.166, 10.455, 22.732], [3.589, 1.506, 19.131], [4.716, 5.513, 16.511], [8.918, 5.166, 20.772], [8.924, 5.449, 17.433], [1.917, 10.415, 20.775], [5.416, 5.166, 20.774], [5.416, 2.441, 20.969], [6.454, 0.868, 17.015], [5.416, 3.913, 22.357], [7.165, 6.577, 21.256], [10.426, 3.297, 15.219], [1.352, 6.717, 16.214], [10.115, 0.707, 18.211], [1.916, 2.44, 20.967], [0.223, 6.557, 19.202], [3.666, 2.765, 22.782], [3.666, 1.326, 21.258], [5.435, 2.154, 18.329], [7.166, 8.014, 22.784], [1.915, 5.166, 20.773], [1.916, 9.162, 22.357], [4.915, 2.585, 16.245], [7.962, 9.212, 18.395], [0.165, 6.576, 21.255], [5.417, 9.162, 22.358], [0.164, 1.326, 21.257], [1.915, 7.692, 20.965], [3.666, 10.456, 22.733], [1.757, 8.784, 17.532], [7.118, 6.208, 15.794], [2.102, 3.284, 18.967], [2.022, 2.4, 17.097], [7.165, 1.326, 21.258], [3.665, 6.577, 21.256], [1.815, 6.818, 18.211], [4.877, 8.587, 11.334], [6.583, 0.605, 12.085], [4.23, 7.017, 12.16], [8.669, 0.575, 15.913], [9.624, 5.808, 14.52], [0.656, 8.685, 15.898], [3.39, 7.942, 13.539], [0.866, 0.055, 15.685], [10.461, 8.682, 12.985], [3.99, 4.284, 12.046], [0.16, 3.297, 19.166], [2.401, 1.09, 11.293], [8.257, 0.425, 17.968], [2.202, 10.211, 18.801], [9.839, 1.303, 12.313], [1.354, 7.928, 14.089]]}, "structure_after_r2SCAN": {"cell_angstrom": [10.5, 10.5, 28.0], "elements": "O Si Si O O O Si O O O O Si O Si Si O Si Si O O O Si Si O O O O O O O O O Si O O O Si Si O O O Si O O O O Si O Si O Si O O O O Si O O Si Si O O Si Si O O Si O Si O O O Hf O O Hf O O Hf O O O Hf Hf Hf O O Hf O O Hf O O Hf O O O Hf O O O O O O Hf Hf O O O O O O O O O O O Hf Hf O O O O O O Hf Hf O O Hf O O Hf Hf Hf O O O O Hf O Hf Hf Hf Li Li O O O Ta Li O Li O O O Ta Li Li O", "tags": "1101111001111010111110111011011110010100000000110000011001111100100100001221221122211221221112221111111221112112122212211121221222112222211112211111111111111111", "positions_angstrom": [[10.371, 4.482, 9.943], [2.28, 8.493, 9.298], [0.545, 3.571, 8.816], [0.435, 2.997, 12.142], [8.839, 4.828, 11.882], [4.076, 10.212, 15.32], [3.67, 0.568, 13.951], [4.433, 6.752, 5.229], [5.133, 9.379, 5.725], [7.836, 0.873, 13.387], [4.838, 5.469, 9.441], [7.734, 5.396, 10.849], [4.694, 7.756, 14.777], [8.955, 9.348, 6.865], [5.274, 9.084, 15.573], [5.259, 4.156, 5.285], [1.742, 10.152, 11.885], [8.136, 10.235, 14.489], [1.231, 0.678, 8.845], [5.635, 10.321, 10.613], [6.42, 5.852, 11.667], [8.358, 6.497, 8.119], [2.378, 1.506, 9.711], [3.024, 9.888, 12.94], [0.987, 5.354, 12.326], [4.256, 7.725, 7.666], [8.492, 6.48, 9.788], [0.31, 10.377, 12.438], [6.817, 6.023, 8.043], [5.748, 8.454, 16.955], [9.208, 9.105, 14.313], [6.578, 9.702, 14.787], [4.759, 0.101, 9.334], [9.848, 2.943, 7.841], [9.446, 10.3, 8.079], [3.886, 1.497, 9.238], [4.066, 5.213, 5.663], [10.378, 4.411, 11.577], [5.896, 3.523, 7.695], [5.955, 1.586, 5.77], [10.474, 4.151, 5.552], [6.244, 3.152, 6.149], [1.408, 8.662, 7.902], [2.59, 8.597, 5.662], [10.284, 9.016, 5.94], [8.441, 7.936, 7.439], [4.858, 5.7, 12.292], [5.09, 1.208, 13.489], [6.064, 0.06, 6.383], [7.864, 3.404, 5.963], [1.165, 8.214, 6.369], [2.559, 4.74, 5.215], [1.379, 4.453, 7.718], [9.477, 1.426, 10.292], [2.677, 1.856, 13.986], [1.242, 4.994, 6.167], [0.971, 6.608, 6.198], [2.627, 6.887, 9.336], [5.334, 6.284, 15.214], [10.147, 0.698, 9.14], [3.58, 9.453, 9.335], [7.163, 4.199, 9.875], [9.262, 3.897, 6.627], [3.867, 6.323, 8.456], [1.798, 2.976, 9.615], [5.434, 0.229, 7.883], [4.122, 8.143, 6.068], [1.588, 8.956, 10.71], [6.134, 4.733, 8.756], [9.126, 5.378, 7.269], [7.634, 10.082, 6.226], [3.843, 5.244, 7.262], [2.323, 3.491, 12.841], [5.094, 7.79, 20.896], [5.093, 10.513, 20.702], [6.293, 1.768, 15.073], [8.594, 7.789, 20.894], [6.846, 5.303, 22.657], [0.746, 6.044, 14.328], [8.564, 2.94, 17.148], [8.596, 10.512, 20.703], [-0.157, 2.862, 22.707], [8.594, 4.01, 22.284], [8.502, 4.209, 18.76], [8.521, 4.522, 15.569], [3.343, 5.304, 22.657], [8.592, 2.538, 20.894], [3.085, 3.951, 16.288], [3.343, 8.112, 22.709], [6.844, 2.862, 22.713], [7.612, 7.515, 17.371], [7.081, 3.462, 14.747], [6.92, 1.534, 19.148], [8.595, 9.259, 22.286], [-0.156, 8.111, 22.709], [-0.155, 10.554, 22.66], [6.748, 6.597, 18.968], [-0.117, 1.884, 16.414], [2.314, 4.585, 14.514], [1.806, 4.963, 17.603], [6.382, 3.946, 18.524], [3.391, 6.685, 19.036], [9.34, 8.283, 16.677], [-0.157, 5.304, 22.657], [1.595, 4.009, 22.284], [5.032, 5.58, 18.575], [3.852, 3.91, 18.356], [5.141, 5.403, 13.894], [6.844, 10.552, 22.66], [3.276, 1.617, 19.061], [4.451, 5.627, 16.449], [8.596, 5.263, 20.7], [8.643, 5.568, 17.355], [1.595, 10.512, 20.702], [5.095, 5.264, 20.701], [5.095, 2.538, 20.897], [6.187, 0.966, 16.963], [5.095, 4.01, 22.284], [6.844, 6.674, 21.184], [10.188, 3.452, 15.175], [1.04, 6.815, 16.149], [9.835, 0.844, 18.143], [1.595, 2.538, 20.895], [-0.102, 6.668, 19.119], [3.344, 2.862, 22.71], [3.344, 1.423, 21.185], [5.139, 2.244, 18.279], [6.845, 8.111, 22.711], [1.593, 5.263, 20.701], [1.594, 9.259, 22.285], [4.659, 2.697, 16.183], [7.714, 9.314, 18.355], [-0.157, 6.674, 21.183], [5.095, 9.26, 22.286], [-0.157, 1.423, 21.184], [1.594, 7.79, 20.893], [3.344, 10.553, 22.661], [1.463, 8.887, 17.442], [6.861, 6.347, 15.739], [1.78, 3.415, 18.918], [1.73, 2.522, 17.035], [6.843, 1.424, 21.186], [3.344, 6.674, 21.183], [1.506, 6.931, 18.151], [4.887, 8.665, 11.332], [6.394, 0.774, 12.07], [4.16, 7.11, 12.047], [8.387, 0.686, 15.849], [9.365, 5.93, 14.423], [0.38, 8.794, 15.8], [3.192, 7.97, 13.428], [0.588, 0.177, 15.611], [10.196, 8.738, 12.885], [3.893, 4.367, 11.981], [-0.157, 3.397, 19.077], [2.341, 1.048, 11.24], [7.976, 0.528, 17.918], [1.896, 10.331, 18.711], [9.673, 1.356, 12.259], [1.096, 7.996, 13.997]]}, "run_times": ["melt and quench of 2 cells with the learned potential PET-MAD, 64 runs (160 atoms): 2,686 to 5,239 s each on 4 vCPUs (AMD EPYC, Intel Xeon).", "r²SCAN relaxation, 127 runs (160 atoms): 99 to 911 s each on 16 vCPUs (AMD EPYC, Intel Xeon).", "HSE06 single point, 3 runs (160 atoms): 622 to 738 s each on 16 vCPUs (Intel Xeon)."]}